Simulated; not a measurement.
{"formula": "CaSb2O4", "space_group": "P4_2/mbc", "property": "band gap under pressure", "method": {"name": "r²SCAN, from cells of slightly less and more volume with the shape and atoms relaxed, at 0 K", "program": "dft", "known_error": "In our tests of r²SCAN on nine mostly stiff crystals without moments, the gap's dE/d ln V was on average 1.0 eV from the measured one and its dE/dP 7 meV per GPa, though a soft crystal's error per GPa can be many times that."}, "notes": ["The slopes leave out spin–orbit coupling, which can change them.", "The remaining notes are on the crystal's structure and ground state.", "The gap in r²SCAN is typically 20 to 30% too narrow, by our tests."], "caution": "Some of these results are doubtful; see the notes after them.", "structure": {"cell": {"a": 9.166, "c": 6.24}, "sites": [["Ca", "4d", 0, 0.5, 0.25], ["Sb", "8h", 0.1752, 0.184, 0], ["O", "8g", 0.1832, 0.6832, 0.25], ["O", "8h", 0.1449, 0.3906, 0]], "relaxed_in": "r²SCAN", "starting_structure": "a guess, made by putting other elements into another crystal's structure, and relaxing or resizing it with learned potentials"}, "values": {"gap_slope_with_pressure_meV_per_GPa": 14.9, "gap_slope_with_log_volume_eV": -0.6, "least_direct_gap_slope_with_log_volume_eV": -0.6, "hydrostatic_bulk_modulus_GPa": 39.9}, "ground_state": {"method": "r²SCAN", "program": "dft", "energy_above_hull_meV_per_atom": 52, "band_gap_eV": 2.96, "band_gap_with_spin_orbit_eV": 2.94, "magnetic_order": "none"}, "notes_on_the_results": {"notes": ["With 2% less and more volume (steps of 0.02 in ln V), and the shape and atoms relaxed, the pressure changes by +0.82 and −0.77 GPa, which is a bulk modulus of 39.9 GPa. Each 1% of volume changes a by 0.37% and c by 0.27%.", "The r²SCAN gap changes by +12 meV when squeezed and by −12 meV when stretched, so dE/d ln V is −0.60 eV and dE/dP is 14.9 meV per GPa.", "The gap stays direct, so the least direct gap has nearly the same slope.", "A slope of under 1 eV in the volume is within the method's error, so even its sign is unsure.", "The remaining notes are on the crystal's structure and ground state.", "Another structure of this formula, one built by analogy with a form of SrBi₂O₄, in space group C2/m, lies 50 meV per atom below the crystal."]}, "run_times": {"this_property": ["r²SCAN relaxation in a fixed cell, 5 runs (28 atoms, 72 k-points): from 10 s (2 steps) to 58 s (5 steps) on 16 vCPUs, summing to 3.0 min.", "r²SCAN single point with band energies, 3 runs (28 atoms, 16 k-points, bands at 30 k-points): 10 to 32 s each on 16 vCPUs (Intel Xeon), summing to 53 s.", "Together these used 62 vCPU-minutes."]}}